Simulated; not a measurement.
{"formula": "AlPSeS3", "space_group": "P1", "property": "elastic stiffness", "method": {"name": "r²SCAN, from the stresses under strains of about 1% with the atoms relaxed, at 0 K", "program": "dft", "known_error": "In our tests of r²SCAN on semiconductors and insulators without moments, the bulk modulus was typically 6% from the measured one (167 crystals), and the shear modulus 4%, mostly too high (57)."}, "notes": ["The constants are the independent ones, in Voigt's notation, with x along a and y in the plane of a and b.", "The first three moduli are a polycrystal's, as Hill's means of Reuss's and Voigt's bounds, and they give the sound speeds and the Debye temperature. The hydrostatic bulk modulus is a single crystal's, in the limit of zero pressure. The minimum conductivity is Cahill's estimate of what vibrations alone would carry in the same solid fully disordered, at high temperature, and isn't the crystal's.", "An elastically stable crystal can still have unstable vibrations.", "The remaining notes are on the crystal's structure and ground state.", "The gap in r²SCAN is typically 20 to 30% too narrow, by our tests."], "caution": "Some of these results are doubtful; see the notes after them.", "structure": {"cell": {"a": 5.64, "b": 5.745, "c": 5.917, "alpha": 117.84, "beta": 118.35, "gamma": 89.97}, "sites": [["Al", "1a", 0, 0, 0], ["P", "1a", 0.256, 0.7638, 0.5078], ["Se", "1a", 0.8875, 0.4089, 0.2497], ["S", "1a", 0.1552, 0.0951, 0.7521], ["S", "1a", 0.3489, 0.8582, 0.2584], ["S", "1a", 0.5971, 0.6664, 0.7526]], "relaxed_in": "r²SCAN", "starting_structure": "a calculated one from the Open Quantum Materials Database"}, "values": {"bulk_modulus_GPa": 25.6, "shear_modulus_GPa": 17.2, "young_modulus_GPa": 42.1, "poisson_ratio": 0.23, "elastically_stable": true, "elastic_constants_GPa": {"C11": 50.2, "C12": 2.2, "C13": 24.9, "C22": 44.0, "C23": 24.0, "C33": 44.1, "C44": 27.6, "C55": 29.2, "C66": 15.1, "C14": 0.7, "C15": -0.9, "C16": 1.2, "C24": -3.2, "C25": 1.3, "C26": -2.3, "C34": -1.8, "C35": 1.7, "C36": 1.2, "C45": 0.6, "C46": 1.4, "C56": 0.7}, "density_g_per_cm3": 2.71, "hydrostatic_bulk_modulus_GPa": 24.5, "bulk_modulus_bounds_GPa": [24.5, 26.7], "shear_modulus_bounds_GPa": [14.2, 20.2], "universal_anisotropy_index": 2.2, "bulk_over_shear_modulus": 1.49, "young_moduli_along_x_y_z_GPa": [31.8, 26.8, 19.5], "linear_compressibilities_along_x_y_z_per_TPa": [18.8, 21.9, 0.18], "longitudinal_sound_speed_km_per_s": 4.23, "transverse_sound_speed_km_per_s": 2.52, "mean_sound_speed_km_per_s": 2.79, "debye_temperature_K": 289, "minimum_lattice_thermal_conductivity_W_per_m_K": 0.62}, "ground_state": {"method": "r²SCAN", "program": "dft", "energy_above_hull_meV_per_atom": 20, "magnetic_order": "none"}, "notes_on_the_results": {"notes": ["The crystal is so anisotropic that its polycrystal's shear modulus, and what follows from that, is only a rough guide."]}, "run_times": {"this_property": ["r²SCAN relaxation in a fixed cell for the elastic constants, 13 runs (6 atoms, 5×5×5 k-mesh): from 12 s to 17 s (both of those: 5 steps) on 16 vCPUs (AMD EPYC), summing to 2.9 min."]}}